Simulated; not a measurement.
{"formula": "SrCu2Zn4", "space_group": "I4/mmm", "property": "optical response and colour of a metal", "method": {"name": "r²SCAN", "program": "dft", "known_error": "In our tests on 21 metals, its reflectance near 633 nm missed the measured one by 4 percentage points in the median, but by 19 to 28 in copper, TiN and AuAl₂, and in an earlier test by 38 in VN."}, "notes": ["The spectrum is that of independent particles, without local fields or spin–orbit coupling. The free electrons' damping isn't calculated, but taken as 0.1 eV. The transitions between bands are smeared by 0.1 eV, and their lifetimes, which would smooth peaks and dips, are left out.", "A reflectance is a flat surface's at normal incidence, and the colour is that of its mirror reflection in daylight. They and ε are means over polarisations. The film is free-standing and has that mean ε, and the sunlight is AM1.5G. The sphere is far smaller than the wavelength, and a value for a range is a mean over photon energy. The dip is the lowest clear local minimum from 390 to 750 nm, and its place is only rough.", "r²SCAN puts the filled d bands of Cu too high, so any transitions from them begin too low, in a true metal by some tenths of an eV.", "The lowest plasmon is taken as the first energy at which ε₁ rises through zero with an ε₂ under 2, or under 5 if that zero is sharp. The strongest peak of energy loss can lie far higher. Over 8 eV ε₁ often grazes zero, so the plasmon can be many eV wide, and another zero could have counted. Its energy hasn't been tested against measurement."], "structure": {"cell": {"a": 6.651, "c": 5.111}, "sites": [["Sr", "2a", 0, 0, 0], ["Cu", "4d", 0, 0.5, 0.25], ["Zn", "8h", 0.3094, 0.3094, 0]], "relaxed_in": "r²SCAN", "starting_structure": "a calculated one from the Alexandria database"}, "values": {"unscreened_plasma_energy_of_free_electrons_eV": 5.3, "polarisation_of_plasmon_and_onset": "none, as they are those of the mean ε", "lowest_plasmon_eV": 12.15, "interband_onset_eV": null, "reflectance_percent": {"450 nm": 53, "550 nm": 53, "633 nm": 56, "650 nm": 57}, "permittivity_at_633_nm": {"ε1": -2.9, "ε2": 15}, "dip_in_reflectance": {"wavelength_nm": 470, "reflectance_percent": 52}, "interband_ε2": {"0.5 eV": 103, "0.75 eV": 54, "1 eV": 34, "1.25 eV": 29, "1.5 eV": 20, "2 eV": 15, "3 eV": 16, "5 eV": 4.7}, "plasmonic_quality_−ε1/ε2_at_633_nm": 0.2, "colour_CIELAB": {"L*": 78, "a*": 2, "b*": 1, "C*": 2}, "sunlight_absorbed_by_an_opaque_piece_percent": 35, "daylight_through_a_10_nm_film_percent": 26, "width_of_hyperbolic_range_eV": 0.0, "absorption_of_a_small_sphere_in_water_um2_per_um3": {"400 to 700 nm": 17, "700 to 1350 nm": 4.9}, "mean_interband_ε2_from_800_to_2500_nm": 44}, "ground_state": {"method": "r²SCAN", "program": "dft", "energy_above_hull_meV_per_atom": 104, "magnetic_order": "none"}, "notes_on_the_results": {"notes": ["The free electrons' plasma energy is 5.30 eV (5.3 across c and 5.4 along c). With the transitions between bands, the lowest plasmon lies at 12.15 eV, where the mean ε₁ rises through zero and ε₂, with the free electrons' part, is 0.93.", "Up to 8 eV, the mean ε₂ of the transitions between bands has local peaks of 106 at 0.5 eV and 17 at 2.2 eV. It is already over 1 at 0.3 eV, the lowest energy that is looked at, so no onset is given. A clear window, in which it stays under 1 just above the plasmon, is looked for only where the plasmon lies under 5 eV.", "At 633 nm, depending on the polarisation, it reflects 53% across c and 62% along c, a contrast of 9 points.", "The absorption of a small sphere of it in water has no strong, clear peak between 0.5 and 5 eV, but rises to 112 μm² per μm³ by 5 eV. The sphere's plasmon needs ε₁ near −3.5 and a small ε₂.", "From 2.29 eV to 3.11 eV, ε₁ is negative for one polarisation and positive for another. But to count as hyperbolic it has to be larger in size than ε₂ in both, and no such range is 0.05 eV wide. Within that stretch it comes nearest at 2.60 eV, where ε is −5.1 + 17i across c and 1.9 + 11i along c."]}, "run_times": {"this_property": ["r²SCAN single point with independent-particle optics (7 atoms, 9×9×9 k-mesh, 90 bands, k·p interpolation between the k-points): 2.4 min on 4 vCPUs (Intel Xeon)."]}}